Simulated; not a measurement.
{"formula": "Ca4Al3CrSiBO14", "space_group": "P1", "property": "band gap", "method": {"name": "HSE06, without phonons or spin–orbit coupling", "program": "dft", "known_error": "In our tests on 44 magnetic insulators of 3d metals, HSE06 missed the measured gap, mostly an edge of absorption, by 0.7 eV on average, and was usually too wide."}, "notes": ["The least direct gap is taken within one spin.", "Excitations within a partly filled d shell can absorb light far below this gap.", "Coordinates of k are in the reciprocal axes of the conventional cell.", "The remaining notes are on the crystal's structure and ground state.", "r²SCAN+U can choose the wrong magnetic order, or give one to a crystal that really has none."], "caution": "The crystal's structure or ground state is in some doubt; see the notes after the results.", "values": {"band_gap_eV": 3.87, "gap_type": "indirect, but nearly direct", "valence_top_at": "zone-boundary point k = (0, 0.5, 0.5)", "conduction_bottom_at": "Γ", "least_direct_gap_eV": 3.9, "least_direct_gap_at": "Γ", "sizes_of_the_largest_moments_within_atomic_spheres_μB": {"Cr": 1.48}}, "structure": {"cell": {"a": 4.993, "b": 7.606, "c": 7.633, "alpha": 89.37, "beta": 88.82, "gamma": 90.07}, "sites": [["Ca", "1a", 0, 0, 0], ["Ca", "1a", -0.001, 0.823, 0.5316], ["Ca", "1a", 0.0293, 0.5119, 0.8642], ["Ca", "1a", 0.9873, 0.3229, 0.3255], ["Al", "1a", 0.4678, 0.2997, 0.0371], ["Al", "1a", 0.5032, 0.1399, 0.683], ["Al", "1a", 0.509, 0.6645, 0.1741], ["Cr", "1a", 0.5453, 0.5169, 0.5474], ["Si", "1a", 0.4488, 0.0108, 0.3258], ["B", "1a", 0.5637, 0.8014, 0.8301], ["O", "1a", 0.2056, 0.5199, 0.5446], ["O", "1a", 0.2804, 0.8043, 0.8314], ["O", "1a", 0.3072, 0.492, 0.1086], ["O", "1a", 0.3021, 0.0642, 0.512], ["O", "1a", 0.3105, 0.2431, 0.8431], ["O", "1a", 0.308, 0.8237, 0.2784], ["O", "1a", 0.3219, 0.1471, 0.1849], ["O", "1a", 0.6854, 0.6574, 0.7069], ["O", "1a", 0.6962, 0.7568, 0.9997], ["O", "1a", 0.7013, 0.9667, 0.7616], ["O", "1a", 0.7008, 0.3077, 0.5795], ["O", "1a", 0.716, 0.5866, 0.3465], ["O", "1a", 0.7687, 0.0105, 0.3266], ["O", "1a", 0.8097, 0.2994, 0.0411]], "relaxed_in": "r²SCAN+U (U = 1 eV on Cr)", "starting_structure": "a calculated one from the Materials Project"}, "ground_state": {"method": "r²SCAN+U", "program": "dft", "energy_above_hull_meV_per_atom": 42, "band_gap_eV": 2.29, "magnetic_order": "ferromagnetic", "kind_of_order_is_decided_in_this_method": false}, "notes_on_the_results": {"notes": ["Both edges belong to the majority spin.", "The remaining notes are on the crystal's structure and ground state.", "The magnetic order is undecided, since the lowest states are too close to rank with confidence.", "The gap depends on the order: in r²SCAN+U and on the same k-points, another state, with opposed spins and no net moment, has a gap that is 0.16 eV wider."]}, "run_times": {"this_property": ["HSE06 single point with band energies (24 atoms, 32 k-points, bands at 5 k-points, spin-polarised): 2.4 min on 16 vCPUs (AMD EPYC)."]}}